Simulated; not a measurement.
{"formula": "C6H14N8O4S2", "space_group": "C2/c", "property": "Bader charges", "method": {"name": "r²SCAN+rVV10, with Bader's analysis of the density", "program": "our DFT code", "known_error": "In our tests on over 100 crystals, our DFT code's and VASP's mean charges of an element differed by 0.01 e in the median, and by about 0.3 e at most, in perchlorates, where our DFT code's match a calculation with all the electrons."}, "notes": ["Sites are numbered by element in the order of the structure's list, and are given only where an element's atoms differ by 0.05 e or more.", "A Bader charge is not an oxidation state: in a salt it's usually smaller, and in an alloy it also counts how the atoms share the space.", "Our own script averages the atoms' charges, and gives any maximum of the density on a bond between two like atoms of a non-metal or metalloid to those atoms.", "The remaining notes are on the crystal's structure and ground state.", "In a crystal of molecules, the gap in r²SCAN+rVV10 was typically 35 to 45% narrower than by G₀W₀ in our tests."], "values": {"mean_charges_e": {"C": 1.47, "H": 0.51, "O": -1.29, "N": -1.34, "S": -0.03}, "charges_of_unlike_sites_e": {"C1": 0.82, "C2": 1.83, "C3": 1.75}, "mean_basin_volumes_Å3": {"C": 5.2, "H": 2.5, "O": 16.4, "N": 15.8, "S": 30.8}}, "structure": {"cell": {"a": 10.229, "b": 12.028, "c": 10.678, "beta": 98.17}, "sites": [["C", "8f", 0.0845, 0.1743, 0.0724], ["C", "8f", 0.1354, 0.3756, 0.1011], ["C", "8f", 0.2334, 0.3102, 0.5194], ["H", "8f", 0.0578, 0.0089, 0.1059], ["H", "8f", 0.0856, 0.346, 0.9156], ["H", "8f", 0.1208, 0.0888, 0.2382], ["H", "8f", 0.1301, 0.4876, 0.9606], ["H", "8f", 0.1587, 0.2542, 0.2354], ["H", "8f", 0.1846, 0.4234, 0.283], ["H", "8f", 0.1936, 0.4711, 0.6669], ["O", "8f", 0.1737, 0.3717, 0.4354], ["O", "8f", 0.2323, 0.1629, 0.3668], ["N", "8f", 0.0908, 0.0834, 0.1435], ["N", "8f", 0.1157, 0.4053, 0.9814], ["N", "8f", 0.1244, 0.2683, 0.1408], ["N", "8f", 0.1682, 0.45, 0.1913], ["S", "8f", 0.0324, 0.17, 0.9155]], "relaxed_in": "r²SCAN+rVV10", "starting_structure": "a calculated one from the Materials Cloud three-dimensional crystals database, as copied in the data set Massive Atomic Diversity"}, "ground_state": {"method": "r²SCAN+rVV10", "program": "our DFT code", "energy_above_hull_meV_per_atom": 60, "magnetic_order": "none"}, "run_times": {"this_property": ["Our DFT code, r²SCAN+rVV10 single point with Bader charges (68 atoms, 63 k-points): 21 s on 16 vCPUs (AMD EPYC)."]}}